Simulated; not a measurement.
{"formula": "K4Tl3AuO8", "space_group": "C2/m", "property": "electric field gradients and quadrupole couplings", "method": {"name": "r²SCAN", "program": "dft", "known_error": "These runs use's own PAW data, which differ from the ground state's."}, "notes": ["The gradients are for atoms at rest. Vzz is the tensor's principal value of largest size. A coupling is the size of eQVzz/h, for the isotope's tabulated quadrupole moment Q (Stone, IAEA, INDC(NDS)-0833, 2021). A site's number counts its element's sites in the structure's order.", "Spin–orbit coupling is left out, which can move the gradients at and beside Tl and Au. In our tests it moved some heavy elements' by next to nothing, and Bi's in Bi₂Se₃ by over half.", "We haven't compared a gradient at Tl1 and Tl2 with measurement, so the known error doesn't cover it.", "The remaining notes are on the crystal's structure and ground state.", "In our tests on compounds of Rh, Ir, Pd, Pt or Au with oxygen or a halogen, the gap in r²SCAN was typically 30 to 50% narrower than HSE06's, which may itself be too wide."], "values": {"sites": {"K1": {"Vzz_1e21_V_per_m2": -6.96, "asymmetry": 0.25, "isotope": "39K", "quadrupole_coupling_size_MHz": 10.2, "highest_NQR_line_MHz": 5.13}, "K2": {"Vzz_1e21_V_per_m2": -4.89, "asymmetry": 0.04, "isotope": "39K", "quadrupole_coupling_size_MHz": 7.13, "highest_NQR_line_MHz": 3.57}, "K3": {"Vzz_1e21_V_per_m2": -4.0, "asymmetry": 0.35, "isotope": "39K", "quadrupole_coupling_size_MHz": 5.83, "highest_NQR_line_MHz": 2.98}, "Tl1": {"Vzz_1e21_V_per_m2": -27.0, "asymmetry": 0.71}, "Tl2": {"Vzz_1e21_V_per_m2": 46.3, "asymmetry": 0.47}, "Au": {"Vzz_1e21_V_per_m2": -7.75, "asymmetry": 0.75, "Vzz_axis": "at 83° to its shortest bond (to O)", "isotope": "197Au", "quadrupole_coupling_size_MHz": 102, "highest_NQR_line_MHz": 55.8}, "O1": {"Vzz_1e21_V_per_m2": -9.73, "asymmetry": 0.56, "isotope": "17O", "quadrupole_coupling_size_MHz": 6.02, "highest_NQR_line_MHz": 1.71}, "O2": {"Vzz_1e21_V_per_m2": -3.77, "asymmetry": 0.05, "isotope": "17O", "quadrupole_coupling_size_MHz": 2.33, "highest_NQR_line_MHz": 0.699}, "O3": {"Vzz_1e21_V_per_m2": 10.1, "asymmetry": 0.64, "isotope": "17O", "quadrupole_coupling_size_MHz": 6.26, "highest_NQR_line_MHz": 1.76}}}, "structure": {"cell": {"a": 12.734, "b": 6.6, "c": 7.139, "beta": 121.86}, "sites": [["K", "2a", 0, 0, 0], ["K", "2b", 0, 0.5, 0], ["K", "4e", 0.25, 0.25, 0], ["Tl", "2c", 0, 0, 0.5], ["Tl", "4f", 0.25, 0.25, 0.5], ["Au", "2d", 0, 0.5, 0.5], ["O", "4i", 0.2286, 0, 0.2804], ["O", "4i", 0.2293, 0, 0.6983], ["O", "8j", 0.0134, 0.2751, 0.3193]], "relaxed_in": "r²SCAN", "starting_structure": "a calculated one from the Alexandria database"}, "ground_state": {"method": "r²SCAN", "program": "dft", "energy_above_hull_meV_per_atom": 41, "magnetic_order": "none"}, "notes_on_the_results": {"notes": ["By Löwdin's projections in the DFT code, Au's d orbitals hold 9.01 electrons, and dxy + dx²−y² − (dxz + dyz)/2 − dz² is −0.70, with z along the axis of Vzz. These counts move charge from anions to cations, so they compare only between sites with like neighbours, and to about 0.03 electron. A positive imbalance makes Vzz more positive, but uneven p orbitals, which aren't counted, often outweigh it.", "The gradient at Au is less sure than the known error says. Those of linear gold(I) were 11 to 38% too small, and those of square-planar gold(III) up to 1.9 mm/s off, most of all where the measured one is near zero."]}, "run_times": {"this_property": ["r²SCAN single point with electric field gradients (16 atoms, 144 k-points): 16 s on 4 vCPUs (Intel Xeon).", "r²SCAN single point (16 atoms, 144 k-points): 5 s on 16 vCPUs (AMD EPYC).", "Together these used 2.4 vCPU-minutes."]}}